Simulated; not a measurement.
{"formula": "CsRbMgPb", "space_group": "Ama2", "property": "electric field gradients and quadrupole couplings", "method": {"name": "r²SCAN", "program": "dft", "known_error": "In our tests on 74 crystals, 83 quadrupole couplings of various elements lay typically 10% from the measured ones, and within 25% four times in five, though small ones can be far off."}, "notes": ["The gradients are for atoms at rest. Vzz is the tensor's principal value of largest size. A coupling is the size of eQVzz/h, for the isotope's tabulated quadrupole moment Q (Stone, IAEA, INDC(NDS)-0833, 2021).", "Spin–orbit coupling is left out, which can move the gradients at and beside Pb. In our tests it moved some heavy elements' by next to nothing, and Bi's in Bi₂Se₃ by over half.", "We haven't compared a gradient at Pb with measurement, so the known error doesn't cover it.", "The remaining notes are on the crystal's structure and ground state.", "The ground state's two gaps alone don't show whether spin–orbit coupling has inverted the bands.", "Without spin–orbit coupling, the gap in r²SCAN of a compound of Pb, Bi or Po can be far wider than the real one, as it is in PbTe and Bi₂Te₃.", "With spin–orbit coupling a gap in r²SCAN is usually too narrow, unless the bands are inverted, so it needn't be nearer the real one than the gap without."], "values": {"sites": {"Cs": {"Vzz_1e21_V_per_m2": -4.33, "asymmetry": 0.2, "isotope": "133Cs", "quadrupole_coupling_size_MHz": 0.359, "highest_NQR_line_MHz": 0.077}, "Rb": {"Vzz_1e21_V_per_m2": -2.36, "asymmetry": 0.27, "isotope": "87Rb", "quadrupole_coupling_size_MHz": 7.62, "highest_NQR_line_MHz": 3.86}, "Mg": {"Vzz_1e21_V_per_m2": -3.7, "asymmetry": 0.13, "Vzz_axis": "towards a neighbouring Pb", "isotope": "25Mg", "quadrupole_coupling_size_MHz": 17.8, "highest_NQR_line_MHz": 5.33}, "Pb": {"Vzz_1e21_V_per_m2": 10.2, "asymmetry": 0.41}}}, "structure": {"cell": {"a": 6.882, "b": 9.116, "c": 11.94}, "sites": [["Cs", "4b", 0.25, 0.1367, 0], ["Rb", "4b", 0.25, 0.1376, 0.3381], ["Mg", "4a", 0, 0, 0.6707], ["Pb", "4b", 0.25, 0.2471, 0.6649]], "relaxed_in": "r²SCAN", "starting_structure": "a calculated one from the Open Quantum Materials Database"}, "ground_state": {"method": "r²SCAN", "program": "dft", "energy_above_hull_meV_per_atom": 4, "magnetic_order": "none"}, "notes_on_the_results": {"notes": ["Among the atoms of Mg, Vzz lies along 2 different directions."]}, "run_times": {"this_property": ["r²SCAN single point with electric field gradients (8 atoms, 96 k-points): 24 s on 4 vCPUs (Intel Xeon)."]}}